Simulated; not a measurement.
{"conductor": "Ru (hcp)", "space_group": "P6_3/mmc (194)", "shape": "a free-standing (0001) film", "atoms_in_the_bare_cut's_repeat": "Ru14", "nominal_thickness_nm_at_r²SCAN's_lattice": 2.99, "series": ["The (0001) films of Ru (hcp)", "Conductors' bare films of about 3 nm in thickness"], "about": "The ballistic conductance counts the channels that are open along the current, with the atoms at rest. It's the most that this perfect periodic structure could pass, with ideal contacts, and isn't a resistivity: a real line conducts far less once it's longer than a mean free path, and roughness can scatter its surface's states most.", "method": "Plane-wave PAW DFT in VASP, in r²SCAN, PBEsol, RPBE and PBEsol+SOC, at 450 eV, with the datasets Ru_pv, about 15 Å of vacuum and no dipole correction. The structure is r²SCAN's, and in PBEsol and RPBE it's scaled evenly to that method's own bulk volume, without being relaxed again. PBEsol+SOC adds spin–orbit coupling to PBEsol's converged potential, without further self-consistency. The self-consistent run, which gives the work function, has a Gaussian smearing of 0.06 eV, and k-points that span 60 Å or more. In its fixed potential we took the bands and their slopes at 114 k-points in r²SCAN. Our own script then continued each level linearly across its cell of that mesh, found the chemical potential at 300 K, and averaged the number of open channels over the electrons' energies. In r²SCAN, PBEsol, RPBE and PBEsol+SOC the bands were solved again with more empty ones, as our first run didn't converge them all, and the runs below include both. The bulk's values are calculated likewise, along the same direction. The nominal thickness is that of a layer that holds the conductor's atoms at the bulk's mean volume for an atom. The excess energy is at 0 K, over as much of the bulk crystal as its atoms make. 1 fΩ m² is 10⁻¹⁵ Ω m², and one quantum is 77.5 µS.", "structure_found_by": "It's a flat cut through the crystal. It keeps r²SCAN's bulk lattice along its plane, in the shortest repeat. PBEsol relaxed all its atoms, both as cut and from a shaken start with no symmetry. The shaken one ended no lower, to within 6 meV, so r²SCAN then relaxed the other. Longer repeats and other packings weren't searched, so it needn't be the lowest form, and a real film might reconstruct or break up. r²SCAN's relaxation has 0.1 eV of smearing, and k-points that span 40 Å or more. With those it also tried a start with parallel moments and one with mixed signs. No moment of 0.1 μB stayed that lowers the cell by 3 meV, so the final runs start with no spin.", "tests": "Our sums gave free electrons' exact conductance within 1% in one, two and three dimensions, but they can miscount at a node or a small gap, usually upwards, unless the mesh there is very fine. Several metals' bulk conductances are within about 1% of those that a second code, our DFT code, gave by another method, and CoSi's and CuAl2's within 3%. A finer mesh moved most tested bulks' by at most about 1%. In seven films, of Cu, Ru, Mo, NiAl, MoP, CoSi and NbAs, a cutoff of 600 eV, 5 Å more vacuum, denser k-points or a finer mesh for the bands moved r²SCAN's conductance by at most 1.1%, its excess energy by 0.4% and its work function by 0.03 eV (0.7%). ", "lab_check": "The conductance hasn't been checked against measurements. The work functions missed our check, on 24 clean faces of ten elements, in films of 1.5 nm or more, against Derry, Kern and Worth's recommended values (as arXiv:1902.07811 quotes them). On average r²SCAN's were 0.28 eV (5.9%) off, PBEsol's 0.20 eV (4.2%) and RPBE's 0.41 eV (8.7%), mostly too low, where our mark was 5%. Their changes between faces were 38 to 43% off, against a mark of 35%, though about 89% had the right sign.", "results": {"r²SCAN": {"ballistic_conductance_along": {"[11-20]": {"in_quanta_of_2e2_over_h_per_nm_of_width": 58.0, "per_area_of_the_cross_section_per_fOhm_m2": 1.5, "the_bulk's_per_fOhm_m2": 1.46, "over_the_bulk's": 1.03, "quanta_with_the_chemical_potential_shifted_by_eV": {"-0.2": 55.7, "-0.1": 55.8, "+0.1": 59.0, "+0.2": 58.8}, "conductivity_over_the_bulk's_if_all_states_had_one_lifetime": 0.922}, "[1-100]": {"in_quanta_of_2e2_over_h_per_nm_of_width": 56.8, "per_area_of_the_cross_section_per_fOhm_m2": 1.47, "the_bulk's_per_fOhm_m2": 1.41, "over_the_bulk's": 1.05, "quanta_with_the_chemical_potential_shifted_by_eV": {"-0.2": 55.0, "-0.1": 55.0, "+0.1": 57.4, "+0.2": 56.9}, "conductivity_over_the_bulk's_if_all_states_had_one_lifetime": 0.922}}, "density_of_states_at_the_chemical_potential_per_eV_and_atom_of_the_conductor": 0.921, "the_bulk's_density_of_states": 0.771, "work_function_eV": 4.98, "excess_energy_eV_per_atom": 0.161, "excess_energy_per_nominal_surface_J_m2": 2.84}, "PBEsol": {"lengths_scaled_by": 0.9942, "ballistic_conductance_along": {"[11-20]": {"in_quanta_of_2e2_over_h_per_nm_of_width": 58.0, "per_area_of_the_cross_section_per_fOhm_m2": 1.51, "the_bulk's_per_fOhm_m2": 1.47, "over_the_bulk's": 1.03, "quanta_with_the_chemical_potential_shifted_by_eV": {"-0.2": 56.5, "-0.1": 56.3, "+0.1": 59.2, "+0.2": 59.5}, "conductivity_over_the_bulk's_if_all_states_had_one_lifetime": 0.924}, "[1-100]": {"in_quanta_of_2e2_over_h_per_nm_of_width": 56.7, "per_area_of_the_cross_section_per_fOhm_m2": 1.48, "the_bulk's_per_fOhm_m2": 1.42, "over_the_bulk's": 1.04, "quanta_with_the_chemical_potential_shifted_by_eV": {"-0.2": 55.7, "-0.1": 55.5, "+0.1": 57.5, "+0.2": 57.5}, "conductivity_over_the_bulk's_if_all_states_had_one_lifetime": 0.924}}, "density_of_states_at_the_chemical_potential_per_eV_and_atom_of_the_conductor": 0.922, "the_bulk's_density_of_states": 0.777, "work_function_eV": 5.14, "excess_energy_eV_per_atom": 0.17, "excess_energy_per_nominal_surface_J_m2": 3.04}, "RPBE": {"lengths_scaled_by": 1.0099, "ballistic_conductance_along": {"[11-20]": {"in_quanta_of_2e2_over_h_per_nm_of_width": 57.6, "per_area_of_the_cross_section_per_fOhm_m2": 1.48, "the_bulk's_per_fOhm_m2": 1.43, "over_the_bulk's": 1.03, "quanta_with_the_chemical_potential_shifted_by_eV": {"-0.2": 55.9, "-0.1": 55.4, "+0.1": 58.7, "+0.2": 58.5}, "conductivity_over_the_bulk's_if_all_states_had_one_lifetime": 0.92}, "[1-100]": {"in_quanta_of_2e2_over_h_per_nm_of_width": 56.3, "per_area_of_the_cross_section_per_fOhm_m2": 1.45, "the_bulk's_per_fOhm_m2": 1.38, "over_the_bulk's": 1.05, "quanta_with_the_chemical_potential_shifted_by_eV": {"-0.2": 55.2, "-0.1": 54.6, "+0.1": 57.0, "+0.2": 56.5}, "conductivity_over_the_bulk's_if_all_states_had_one_lifetime": 0.92}}, "density_of_states_at_the_chemical_potential_per_eV_and_atom_of_the_conductor": 1.01, "the_bulk's_density_of_states": 0.845, "work_function_eV": 4.8, "excess_energy_eV_per_atom": 0.139, "excess_energy_per_nominal_surface_J_m2": 2.41}, "PBEsol+SOC": {"lengths_scaled_by": 0.9942, "ballistic_conductance_along": {"[11-20]": {"in_quanta_of_2e2_over_h_per_nm_of_width": 57.5, "per_area_of_the_cross_section_per_fOhm_m2": 1.5, "the_bulk's_per_fOhm_m2": 1.46, "over_the_bulk's": 1.03, "quanta_with_the_chemical_potential_shifted_by_eV": {"-0.2": 56.2, "-0.1": 55.9, "+0.1": 58.9, "+0.2": 59.4}, "conductivity_over_the_bulk's_if_all_states_had_one_lifetime": 0.924}, "[1-100]": {"in_quanta_of_2e2_over_h_per_nm_of_width": 56.3, "per_area_of_the_cross_section_per_fOhm_m2": 1.47, "the_bulk's_per_fOhm_m2": 1.41, "over_the_bulk's": 1.04, "quanta_with_the_chemical_potential_shifted_by_eV": {"-0.2": 55.5, "-0.1": 55.2, "+0.1": 57.2, "+0.2": 57.4}, "conductivity_over_the_bulk's_if_all_states_had_one_lifetime": 0.924}}, "density_of_states_at_the_chemical_potential_per_eV_and_atom_of_the_conductor": 0.919, "the_bulk's_density_of_states": 0.78}}, "agreement_on_the_conductance_per_area": {"[11-20]": {"range_across_methods_as_percent_of_their_mean": 2, "it_is": "within 3% of the bulk's in at least one method"}, "[1-100]": {"range_across_methods_as_percent_of_their_mean": 2, "it_is": "above the bulk's in every method"}}, "inside_the_film": {"about": "In r²SCAN. The shares of the conductance along [11-20] weigh each state by its projections on the atoms' spheres, which favour d orbitals.", "layers": 14, "spacings_of_the_top_layers_in_the_bulk_and_here_A": [[2.132, 2.047], [2.132, 2.137], [2.132, 2.142]], "percent_of_the_conductance_by_layer_from_the_top": [["Ru", 9.3], ["Ru", 6.2], ["Ru", 6.8], ["Ru", 6.7], ["Ru", 7.1], ["Ru", 6.7], ["Ru", 7.2], ["Ru", 7.2], ["Ru", 6.7], ["Ru", 7.1], ["Ru", 6.7], ["Ru", 6.8], ["Ru", 6.2], ["Ru", 9.3]], "surface_states": {"about": "States with over three quarters of their weight within 5 Å of the outermost atoms. We haven't tested which of them are topological.", "percent_of_the_conductance": 9, "percent_of_the_atoms_that_lie_there": 43}}, "structure_in_r²SCAN": {"repeat_A": [[2.7086, 0.0, 0.0], [1.3543, 2.3458, 0.0]], "currents'_directions": {"[11-20]": [1.0, 0.0, 0.0], "[1-100]": [0.0, -1.0, 0.0]}, "atoms_A": [["Ru", 2.709, 1.564, 7.56], ["Ru", 1.354, 0.782, 9.607], ["Ru", 2.709, 1.564, 11.745], ["Ru", 1.354, 0.782, 13.887], ["Ru", 2.709, 1.564, 16.021], ["Ru", 1.354, 0.782, 18.148], ["Ru", 2.709, 1.564, 20.282], ["Ru", 1.354, 0.782, 22.418], ["Ru", 2.709, 1.564, 24.552], ["Ru", 1.354, 0.782, 26.679], ["Ru", 2.709, 1.564, 28.813], ["Ru", 1.354, 0.782, 30.955], ["Ru", 2.709, 1.564, 33.093], ["Ru", 1.354, 0.782, 35.14]]}, "run_times": ["r²SCAN relaxation of a bulk crystal, in VASP, 2 runs (2 atoms): 24 to 67 s each on 16 vCPUs (AMD EPYC).", "r²SCAN bands of a bulk crystal, in VASP (2 atoms): 178 s on 16 vCPUs (AMD EPYC).", "PBEsol relaxation of a bulk crystal, in VASP, 2 runs (2 atoms): 9 to 29 s each on 16 vCPUs (AMD EPYC).", "PBEsol bands of a bulk crystal, in VASP (2 atoms): 74 s on 16 vCPUs (AMD EPYC).", "RPBE relaxation of a bulk crystal, in VASP, 2 runs (2 atoms): 18 to 44 s each on 16 vCPUs (AMD EPYC, Intel Xeon).", "RPBE bands of a bulk crystal, in VASP (2 atoms): 67 s on 16 vCPUs (AMD EPYC).", "PBEsol bands with spin–orbit coupling of a bulk crystal, in VASP (2 atoms): 340 s on 16 vCPUs (AMD EPYC).", "PBEsol relaxation of a film, in VASP, 2 runs (14 atoms): 751 to 1,420 s each on 16 vCPUs (AMD EPYC).", "r²SCAN relaxation of a film, in VASP (14 atoms): 1,174 s on 16 vCPUs (AMD EPYC).", "r²SCAN single point of a film, in VASP, 2 runs (14 atoms): 983 to 2,124 s each on 16 vCPUs (AMD EPYC).", "r²SCAN bands of a film, in VASP, 2 runs (14 atoms): 1,431 to 3,417 s each on 16 vCPUs (AMD EPYC, Intel Xeon).", "r²SCAN single point of a bulk crystal, in VASP (2 atoms): 41 s on 16 vCPUs (AMD EPYC).", "single point or bands in VASP, with no result, 3 runs: 1,535 to 3,746 s each on 16 vCPUs (AMD EPYC).", "PBEsol bands of a film, in VASP (14 atoms): 793 s on 16 vCPUs (Intel Xeon).", "PBEsol single point of a bulk crystal, in VASP (2 atoms): 17 s on 16 vCPUs (AMD EPYC).", "RPBE bands of a film, in VASP (14 atoms): 729 s on 16 vCPUs (Intel Xeon).", "RPBE single point of a bulk crystal, in VASP (2 atoms): 25 s on 16 vCPUs (Intel Xeon).", "PBEsol bands with spin–orbit coupling of a film, in VASP (14 atoms): 2,178 s on 16 vCPUs (AMD EPYC)."]}